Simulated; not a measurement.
{"formula": "Ti3AlC2", "space_group": "P6_3/mmc", "property": "the elastic constants, and the bulk, shear and Young's moduli", "method": {"name": "small strains, starting from the crystal as relaxed in BLYP", "program": "our DFT code", "run_in": "BLYP", "as_run": ["Our DFT code strained the relaxed crystal, in BLYP."], "in_general": "The cell is strained slightly along each independent direction, its atoms are relaxed, and the elastic constants are read from the stresses, in the ground state's own method and magnetic order. The moduli are Hill's means for a dense polycrystal at 0 K. They say how a perfect crystal gives at first, and nothing of when it yields or breaks. Our DFT code, VASP or ABINIT gives the forces and stresses, and our own scripts fit the constants to them. Outside our DFT code they also relax the atoms, and they correct VASP's stress for its cutoff."}, "notes": ["Our DFT code strained the relaxed crystal, in BLYP."], "structure": {"cell": {"a": 3.118, "c": 18.791}, "sites": [["Ti", "2a", 0, 0, 0], ["Ti", "4f", "1/3", "2/3", 0.1269], ["Al", "2b", 0, 0, 0.25], ["C", "4f", "1/3", "2/3", 0.5699]], "relaxed_in": "BLYP", "starting_structure": "a calculated one from the Materials Project"}, "values": {"bulk_modulus_in_GPa": 143, "shear_modulus_in_GPa": 114, "Young's_modulus_in_GPa": 271}, "notes_on_the_results": {"notes": ["Elastic constants in GPa (atoms relaxed under strains of about 2%, x along a and y in the plane of a and b): C₁₁ = 324, C₁₂ = 69.5, C₁₃ = 60.0, C₃₃ = 267, C₄₄ = 103.", "A polycrystal, by Hill's mean: bulk modulus 143 GPa, shear modulus 114 GPa, Young's modulus 271 GPa, Poisson's ratio 0.18."]}, "run_times": {"this_calculation": ["Our DFT code, BLYP relaxation in a fixed cell for the elastic constants, 4 runs (12 atoms, 1,936 k-points): from 14 s (4 steps) to 62 s (5 steps) on 16 vCPUs (AMD EPYC), summing to 2.4 min."]}}